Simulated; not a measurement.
{"formula": "KLi2TiCl6", "space_group": "P-1", "property": "band gap", "method": {"name": "HSE06, without phonons or spin–orbit coupling", "program": "dft", "known_error": "In our tests on 44 magnetic insulators of 3d metals, HSE06 missed the measured gap, mostly an edge of absorption, by 0.7 eV on average, and was usually too wide."}, "notes": ["Excitations within a partly filled d shell can absorb light far below this gap.", "Coordinates of k are in the reciprocal axes of the conventional cell.", "The remaining notes are on the crystal's structure and ground state.", "The crystal's structure is within 0.1 Å of space group R-3.", "r²SCAN+U+rVV10 can choose the wrong magnetic order, or give one to a crystal that really has none.", "A U can give moments to a compound with one d electron that really has none, as it does the metal SrVO₃, and VO₂, whose ions really pair.", "With a U, an order of the d orbitals can distort a crystal far more than it really does."], "caution": "The crystal's structure or ground state is in some doubt; see the notes after the results.", "structure": {"cell": {"a": 6.247, "b": 6.259, "c": 8.135, "alpha": 67.6, "beta": 67.48, "gamma": 60.48}, "sites": [["K", "1a", 0, 0, 0], ["Li", "2i", 0.1696, 0.17, 0.4863], ["Ti", "1h", 0.5, 0.5, 0.5], ["Cl", "2i", 0.1162, 0.439, 0.6906], ["Cl", "2i", 0.242, 0.8845, 0.3102], ["Cl", "2i", 0.4365, 0.756, 0.6902]], "relaxed_in": "r²SCAN+U+rVV10 (U = 1.4 eV on Ti)", "starting_structure": "a calculated one from the Alexandria database"}, "values": {"band_gap_eV": 2.72, "gap_type": "direct", "valence_top_at": "zone-boundary point k = (0.5, 0.5, 0.5)", "conduction_bottom_at": "zone-boundary point k = (0.5, 0.5, 0.5)", "least_direct_gap_eV": 2.72, "sizes_of_the_largest_moments_within_atomic_spheres_μB": {"Ti": 0.83}}, "ground_state": {"method": "r²SCAN+U+rVV10", "program": "dft", "energy_above_hull_meV_per_atom": 10, "band_gap_eV": 1.74, "magnetic_order": "ferromagnetic", "kind_of_order_is_decided_in_this_method": false}, "notes_on_the_results": {"notes": ["Both edges belong to the majority spin.", "The conduction bands are as low at the zone-boundary point k = (0.5, 0.5, 0), to within 0.01 eV.", "The remaining notes are on the crystal's structure and ground state.", "The crystal's relaxation began in space group R-3 with 10 atoms in the primitive cell, and didn't keep that symmetry.", "The magnetic order is undecided, since the lowest states are too close to rank with confidence.", "The gap depends on the order: in r²SCAN+U+rVV10 and on the same k-points, another state, with opposed spins and no net moment, has a gap that is 0.15 eV wider."]}, "run_times": {"this_property": ["HSE06 single point (10 atoms, 32 k-points, spin-polarised): 37 s on 16 vCPUs (Intel Xeon)."]}}